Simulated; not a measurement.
{"formula": "PbRuO3", "space_group": "Pnma", "property": "Bader charges", "method": {"name": "r²SCAN, with Bader's analysis of the density", "program": "our DFT code", "known_error": "In our tests on over 100 crystals, our DFT code's and VASP's mean charges of an element differed by 0.01 e in the median, and by about 0.3 e at most, in perchlorates, where our DFT code's match a calculation with all the electrons."}, "notes": ["A Bader charge is not an oxidation state: in a salt it's usually smaller, and in an alloy it also counts how the atoms share the space.", "Our own script averages the atoms' charges, and gives any maximum of the density on a bond between two like atoms of a non-metal or metalloid to those atoms.", "Electrons between the atoms, as in an electride, count as an atom's unless the density has a maximum there.", "The values leave out spin–orbit coupling.", "The remaining notes are on the crystal's structure and ground state.", "Without a U, r²SCAN can turn an insulating oxide or halide with moments into a metal.", "The magnetic orders were compared without spin–orbit coupling, which is strong on Ru, and can change which is lowest.", "r²SCAN can give a metal moments that are too large, or that the real one lacks, and can choose the wrong order."], "values": {"mean_charges_e": {"Pb": 1.47, "Ru": 1.82, "O": -1.1}, "mean_basin_volumes_Å3": {"Pb": 18.2, "Ru": 10.5, "O": 11.0}}, "structure": {"cell": {"a": 5.58, "b": 7.862, "c": 5.642}, "sites": [["Pb", "4c", 0.0124, 0.25, 0.4928], ["Ru", "4a", 0, 0, 0], ["O", "4c", -0.0035, 0.25, 0.9383], ["O", "8d", 0.2305, 0.5353, 0.7308]], "relaxed_in": "r²SCAN", "starting_structure": "a calculated one from the Materials Cloud three-dimensional crystals database, as copied in the data set Massive Atomic Diversity"}, "ground_state": {"method": "r²SCAN", "program": "our DFT code", "energy_above_hull_meV_per_atom": 103, "magnetic_order": "ferromagnetic"}, "notes_on_the_results": {"notes": ["The remaining notes are on the crystal's structure and ground state.", "Another structure of this formula, one built by analogy with a form of PbOsO₃, in space group Fd-3m, lies 37 meV per atom below the crystal."]}, "run_times": {"this_property": ["Our DFT code, r²SCAN single point with Bader charges (20 atoms, 512 k-points, spin-polarised): 71 s on 16 vCPUs (AMD EPYC)."]}}